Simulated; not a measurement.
{"material": "perovskite BaZrO₃ with 1 Zr vacancy and 2 O vacancies in 8 formula units, in the lowest arrangement found, stress-free", "wanted": "its permittivity, soft modes and gap, as a capacitor's dielectric", "series": ["perovskite BaMO₃ with 1 M vacancy and 2 O vacancies in 8 formula units, in the lowest arrangement found, stress-free: M changes", "perovskite AZrO₃ with 1 Zr vacancy and 2 O vacancies in 8 formula units, in the lowest arrangement found, stress-free: A changes"], "method": "Plane-wave PAW DFT in VASP 6.6.1 (a patched build, r10), at 0 K and without spin, in a neutral periodic cell, Ba₈Zr₇O₂₂. It has a cutoff of 600 eV, mostly the GW potentials, a correction for Pulay stress, and 8 k-points, moved a quarter of a step off Γ. The learned potential PET-MAD relaxed all 21 distinct arrangements of the added and missing atoms. It then searched for distortions from 195 shaken starts, and PBEsol relaxed its lowest 3 minima and went on from the lowest. The arrangements had two searches, of which the second and longer favoured symmetric ones, and replaced the first only if PBEsol put it 3 meV per formula unit lower. Each functional relaxed the atoms and the lattice itself, and went on downhill wherever a vibration at Γ was unstable, alone or with a strain, whose stiffness was taken from the learned potential. So only distortions with this cell's period were tried. Force constants are by central differences: along all 108 directions in PBEsol, and along the soft and polar ones (23 in r²SCAN+rVV10 and 23 in the LDA) in the others, with PBEsol's between the rest. Optical permittivities and Born charges are by perturbation theory, which VASP doesn't have for meta-GGAs. So each permittivity that is labelled r²SCAN+rVV10 has that functional's structure and forces, but PBEsol's optical part and Born charges on that structure. For fields of 1 MV/cm, the atoms are relaxed at fixed strain under the field's forces on their zero-field Born charges, with the symmetry that the field leaves. Gaps are on a finer mesh through Γ. A hybrid's is for the r²SCAN+rVV10 structure, as PBEsol's gap there plus the hybrid's change from it on a coarse mesh. The dielectric-dependent hybrid is PBE0 with its share of exact exchange set to 1 over PBEsol's mean optical permittivity there.", "definitions": "Permittivities are relative and at fixed strain, for one domain with classical ions at 0 K, and have no part from moving walls, hopping defects or carriers. a, b and c are the conventional axes of the ideal perovskite structure, as this cell deforms them. Where it shears them, values along a, b and c are along the three perpendicular directions that lie nearest to them. A mean is a third of the trace. A numerical range is for every force constant being 0.1 eV/Å² stiffer or softer, and a permittivity is given as over a value where a direction that carries a dipole is too flat to resolve. The permittivity between two fields is the change in electric displacement over the change in field, each applied to the relaxed cell. An axis's soft mode is the lowest transverse vibration that gives at least a tenth of the ions' permittivity along it, or else the one that gives most. Where several give about a tenth, a slight change in the forces can change which that is. A negative frequency is an imaginary one. A polar distortion is one that allows a polarisation which the ions on their ideal sites wouldn't, and may be only a dopant's off-centring. Shifts are from the nearest ideal sites, less the anions' mean shift. Their polarisation has no part from the electrons, and includes that of the atoms that move around a dopant or vacancy, which isn't ferroelectricity. Space groups hold within 0.012 Å, and coordinations are Hoppe's effective ones. A cell's framework is the bonds of the cations on Zr's sites, up to 1.3 times each one's mean length. The cell counts as its phase while it keeps most of the ideal framework's bonds, gains few others, and keeps roughly its shape, so it may be tilted, distorted, or rebuilt around a dopant.", "known_errors": ["Against measurements, where the first method is judged by marks that were set beforehand. In these checks alone, a cell with any polar distortion counts as having a 1/ε of 0, since none of the measured crystals is ferroelectric.", "1/ε of zirconates, hafnates, scandates and like perovskites at room temperature, in r²SCAN+rVV10, PBEsol and the LDA: 22 values are off by a mean 10%, 13% and 11%, or with signs −2.5%, −8% and −2.3% (mark 20%). That passes.", "1/ε between undoped oxides or their axes, in r²SCAN+rVV10, PBEsol and the LDA: 20 changes are off by 23%, 24% and 26% of their mean size (mark 50%); the sign is right in 20, 20 and 20 of 20 (mark 80%). That passes. Scored again afterwards, with each polar cell's own permittivity: 20 changes are off by 24%, 26% and 26% of their mean size; the sign is right in 20, 19 and 20 of 20.", "1/ε with doping or alloying, in rutile, perovskites and MgO, where Al in rutile has only a sign, in r²SCAN+rVV10, PBEsol and the LDA: 7 changes are off by 132%, 122% and 136% of their mean size (mark 50%); the sign is right in 8, 5 and 7 of 10 (mark 80%). That misses. Scored again afterwards, with each polar cell's own permittivity: 7 changes are off by 62%, 72% and 63% of their mean size; the sign is right in 8, 6 and 7 of 10.", "The permittivity in a field has no check against measurements for such oxides.", "Undoped oxides' soft modes at room temperature, in r²SCAN+rVV10, PBEsol and the LDA: 11 values are off by a mean 17%, 27% and 15%, or with signs −14%, −27% and −9% (mark 15%). That misses.", "Undoped oxides' lattice constants at room temperature, in r²SCAN+rVV10, PBEsol and the LDA: 12 values are off by a mean 0.2%, 0.3% and 1.2%, or with signs −0.2%, −0.3% and −1.2% (mark 0.5%). That passes.", "Undoped oxides' optical permittivity, which for the first method is PBEsol's on its structure, in r²SCAN+rVV10, PBEsol and the LDA: 7 values are off by a mean 15%, 16% and 15%, or with signs 15%, 16% and 15% (mark 10%). That misses.", "Undoped oxides' gaps, mostly optical ones, in HSE06, the dielectric-dependent hybrid, r²SCAN+rVV10, PBEsol and the LDA: 18 values are off by a mean 8%, 6%, 29%, 42% and 40%, or with signs −2.6%, 3.0%, −29%, −42% and −40% (mark 10%); 11 changes are off by 38%, 20%, 38%, 48% and 43% of their mean size (mark 50%); the sign is right in 10, 11, 10, 9 and 10 of 11 (mark 80%). That passes.", "A ferroelectric cell's permittivity is that of one frozen domain. So a dopant or strain that makes it more polar can lower it here, and yet raise it at room temperature, by bringing the Curie point nearer. No such permittivity has a check against measurements.", "A finer k-mesh moved a soft mode's force constant by up to 0.1 eV/Å² in rutile, anatase and SrTiO₃, which is about 3% of a permittivity of 100, and 30% of one of 1,000. Equivalent axes can differ by as much. Four cases were repeated whole on finer meshes, which moved their gaps by under 1%.", "In the first 63 repeats in Quantum ESPRESSO, with other potentials, PBEsol's 1/ε differed by a median 3%. Soft crystals differed more: KTaO₃'s permittivity was about 330 here and 2,500 there, and BaO's 109 and 75.", "A doped cell is one arrangement, and not an average over them. So the arrangement, and the cell's shape, can decide the sign of a change, and of a trend with the share.", "The learned potential slightly favours polar forms. Of the first 135 cells that were searched again from another seed, two ended lower, by 1 and 4 meV per formula unit. "], "doubts": ["Some of these results are doubtful; see the notes after them."], "static_permittivity_along_a_b_c": {"r²SCAN+rVV10": [43.0, 44.9, 32.9], "PBEsol": [71.5, 74.7, 42.5], "LDA": [54.1, 54.8, 34.0]}, "mean_static_permittivity": {"r²SCAN+rVV10": 40.3, "PBEsol": 62.9, "LDA": 47.6}, "principal_static_permittivities": {"r²SCAN+rVV10": [32.9, 38.2, 49.7], "PBEsol": [42.5, 49.7, 96.5], "LDA": [34.0, 44.7, 64.2]}, "optical_permittivity_along_a_b_c": {"PBEsol on the r²SCAN+rVV10 structure": [4.63, 4.63, 4.61], "PBEsol": [4.63, 4.62, 4.63], "LDA": [4.64, 4.63, 4.66]}, "along b (the most polarisable axis in PBEsol)": {"static_permittivity's_numerical_range": {"r²SCAN+rVV10": [42.1, 48.5], "PBEsol": [63.7, 95.0], "LDA": [49.9, 61.5]}, "permittivity_between_fields_of_±1_MV_per_cm": {"r²SCAN+rVV10": 44.6, "PBEsol": 64.5, "LDA": 53.0}, "polarisation_gained_in_each_field_uC_per_cm2": {"r²SCAN+rVV10": [3.88, 3.84], "PBEsol": [5.54, 5.71], "LDA": [4.56, 4.64]}, "energy_stored_in_each_field_J_per_cm3": {"r²SCAN+rVV10": [1.94, 1.9], "PBEsol": [2.61, 2.68], "LDA": [2.24, 2.28]}}, "soft_mode_along_a_b_c_per_cm": {"r²SCAN+rVV10": [53, 62, 141], "PBEsol": [41, 41, 17], "LDA": [47, 53, 199]}, "its_share_of_the_ions'_permittivity": {"r²SCAN+rVV10": [0.13, 0.22, 0.15], "PBEsol": [0.56, 0.26, 0.17], "LDA": [0.33, 0.4, 0.4]}, "the_cell's_lowest_and_highest_optical_vibration_per_cm": {"PBEsol": [17, 782]}, "gap_eV": {"r²SCAN+rVV10": 2.96, "PBEsol": 2.59, "LDA": 2.58, "HSE06": 4.13, "dielectric-dependent hybrid": 4.58}, "dielectric-dependent_hybrid's_share_of_exact_exchange": 0.216, "space_group": {"r²SCAN+rVV10": "Pm, with a polar distortion", "PBEsol": "Pm, with a polar distortion", "LDA": "Pm, with a polar distortion"}, "a_b_c_A": {"r²SCAN+rVV10": [4.172, 4.168, 4.221], "PBEsol": [4.152, 4.147, 4.214], "LDA": [4.114, 4.11, 4.183]}, "angles_deg": {"r²SCAN+rVV10": [90.0, 90.0, 89.6], "PBEsol": [90.0, 90.0, 89.6], "LDA": [90.0, 90.0, 89.6]}, "volume_per_formula_unit_A3": {"r²SCAN+rVV10": 73.4, "PBEsol": 72.56, "LDA": 70.72}, "mean_polar_shift_of_Zr_along_a_b_c_A": {"r²SCAN+rVV10": [-0.054, 0.043, 0.0], "PBEsol": [-0.061, 0.043, 0.0], "LDA": [-0.06, 0.04, 0.0]}, "polarisation_of_the_ions'_shifts_by_formal_charges_uC_per_cm2": {"r²SCAN+rVV10": 10.0, "PBEsol": 11.3, "LDA": 11.0}, "mean_angle_at_the_anions_that_join_octahedra_deg": {"r²SCAN+rVV10": 169.7, "PBEsol": 167.4, "LDA": 166.6}, "what_explains_them_in_r²SCAN+rVV10": {"by_element": {"Ba": {"mean_bond_A": 2.924, "shortest_bond_A": 2.744, "coordination": 10.3, "largest_shift_A": 0.31, "mean_PBEsol_born_charge_along_a_b_c_e": [2.77, 2.77, 2.6]}, "Zr": {"mean_bond_A": 2.077, "shortest_bond_A": 1.869, "coordination": 5.6, "largest_shift_A": 0.17, "mean_PBEsol_born_charge_along_a_b_c_e": [5.4, 5.38, 5.61]}, "O": {"largest_shift_A": 0.27, "mean_PBEsol_born_charge_along_a_b_c_e": [-2.72, -2.72, -2.73]}}, "framework's_bonds": {"ideal": 40, "lost": 0, "new": 0}, "cations_on_the_sites_beside_each_anion_vacancy": ["Zr", "Zr"], "valence_edge": {"over_the_mean_potential_at_the_oxygen_cores_eV": 122.47, "elements'_shares": {"O": 0.94, "Zr": 0.05}}, "conduction_edge": {"over_the_mean_potential_at_the_oxygen_cores_eV": 125.43, "elements'_shares": {"O": 0.37, "Ba": 0.32, "Zr": 0.31}}}, "changes": {"from": "perovskite BaZrO₃, stress-free", "1000 over the mean static permittivity": {"r²SCAN+rVV10": 4.2, "PBEsol": -2.1, "LDA": 0.5, "methods_agree_on_the_sign": "no"}, "the permittivity between fields of ±1 MV/cm along the most polarisable axis": {"r²SCAN+rVV10": -3.8, "PBEsol": 8.3, "LDA": 3.2, "methods_agree_on_the_sign": "no"}, "the gap, in eV": {"r²SCAN+rVV10": -0.78, "PBEsol": -0.66, "LDA": -0.7, "HSE06": -0.62, "dielectric-dependent hybrid": -0.49, "methods_agree_on_the_sign": "yes"}}, "r²SCAN+rVV10_structure": {"cell_A": [[8.343, 0.033, 0.0], [0.033, 8.337, 0.0], [0.0, 0.0, 8.442]], "fractional_positions": {"Ba": "0.9986 0.0005 0.9894; 0.9986 0.0005 0.5106; 0.0050 0.5060 0.9963; 0.0050 0.5060 0.5037; 0.4931 0.9927 0.9966; 0.4931 0.9927 0.5034; 0.4763 0.5215 0.0066; 0.4763 0.5215 0.4934", "Zr": "0.2509 0.2651 0.2500; 0.2512 0.2490 0.7500; 0.2446 0.7550 0.7500; 0.7539 0.2447 0.2500; 0.7440 0.2554 0.7500; 0.7333 0.7496 0.2500; 0.7504 0.7486 0.7500", "O": "0.2525 0.2341 0.0031; 0.0086 0.2254 0.2500; 0.2525 0.2341 0.4969; 0.0002 0.2343 0.7500; 0.2749 0.0054 0.7500; 0.2315 0.7662 0.9901; 0.7641 0.7464 0.0031; 0.2480 0.4893 0.2500; 0.2315 0.7662 0.5099; 0.9937 0.7705 0.7500; 0.2329 0.4992 0.7500; 0.7497 0.2488 0.0015; 0.5007 0.2152 0.2500; 0.7856 0.9900 0.2500; 0.7497 0.2488 0.4985; 0.4984 0.2770 0.7500; 0.7289 0.0007 0.7500; 0.5096 0.7625 0.2500; 0.7741 0.4985 0.2500; 0.7641 0.7464 0.4969; 0.5010 0.7311 0.7500; 0.7737 0.5013 0.7500"}}, "notes_on_the_results": {"doubts": ["In r²SCAN+rVV10, PBEsol and the LDA the cell is polar, so its permittivity may be a frozen ferroelectric's, and far from that at room temperature.", "In PBEsol a vibration is so flat that the space group, and the directions of any tilts or polarisation, aren't settled."]}, "run_times": ["a search with the learned potential PET-MAD (37 atoms): 422 s on 16 vCPUs (AMD EPYC).", "a search with the learned potential PET-MAD (37 atoms): 624 s on 32 vCPUs (AMD EPYC).", "PBEsol relaxation in VASP, 4 runs (37 atoms): 631 to 955 s each on 32 vCPUs (AMD EPYC, Intel Xeon).", "PBEsol forces on displaced atoms in VASP, 7 runs (37 atoms): 1,289 to 2,079 s each on 32 vCPUs (AMD EPYC, Intel Xeon).", "r²SCAN+rVV10 relaxation in VASP, 2 runs (37 atoms): 1,859 to 1,887 s each on 32 vCPUs (AMD EPYC).", "PBEsol permittivity and Born charges by perturbation theory in VASP, 2 runs (37 atoms): 1,482 to 1,963 s each on 32 vCPUs (AMD EPYC, Intel Xeon).", "r²SCAN+rVV10 forces on displaced atoms in VASP, 5 runs (37 atoms): 1,174 to 1,993 s each on 32 vCPUs (AMD EPYC, Intel Xeon).", "r²SCAN+rVV10 relaxation under constant forces in VASP, 2 runs (37 atoms): 1,220 to 1,498 s each on 32 vCPUs (AMD EPYC).", "r²SCAN+rVV10 levels on a fine mesh in VASP (37 atoms): 969 s on 32 vCPUs (AMD EPYC).", "PBEsol relaxation under constant forces in VASP, 2 runs (37 atoms): 386 to 797 s each on 32 vCPUs (AMD EPYC, Intel Xeon).", "PBEsol levels on a fine mesh in VASP, 2 runs (37 atoms): 565 to 658 s each on 32 vCPUs (AMD EPYC).", "LDA relaxation in VASP (37 atoms): 328 s on 32 vCPUs (Intel Xeon).", "LDA forces on displaced atoms in VASP, 3 runs (37 atoms): 359 to 1,473 s each on 32 vCPUs (AMD EPYC).", "LDA permittivity and Born charges by perturbation theory in VASP (37 atoms): 1,468 s on 32 vCPUs (AMD EPYC).", "LDA relaxation under constant forces in VASP, 2 runs (37 atoms): 368 to 459 s each on 32 vCPUs (AMD EPYC, Intel Xeon).", "LDA levels on a fine mesh in VASP (37 atoms): 517 s on 32 vCPUs (AMD EPYC).", "HSE06 single point in VASP (37 atoms): 650 s on 32 vCPUs (AMD EPYC).", "dielectric-dependent hybrid single point in VASP (37 atoms): 571 s on 32 vCPUs (AMD EPYC)."]}